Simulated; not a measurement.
{"formula": "SmFe3(BO3)4", "space_group": "R32", "property": "magnetic ground state among collinear orders", "method": {"name": "r²SCAN+U (U = 2.5 eV on Fe)", "program": "our DFT code", "known_error": "On oxides and halides with a U in our tests, it told rightly whether a magnet has a net moment or is an antiferromagnet in 158 of 184, missed measured ordered moments by 0.3 μB on average, and gave an order to 10 of 11 that really have none. Its competing phases and elements may have used one too. Put on one zero, their energies agreed within 0.13 meV per atom in nine of ten, but about one magnetic run in fifty ended in another state."}, "notes": ["The moments are spins alone, and a site's is that within a sphere whose radius is about 0.4 of its atom's shortest bond.", "A label such as O3 counts that element's sites, in the structure's order.", "Sm is calculated as trivalent, with its 4f electrons held in the core, so their moment and levels are left out. Its PAW file is pslibrary's, regenerated with an added f projector that was set by agreement with VASP.", "Sm's empty 4f level may really lie below the conduction band, and narrow the gap.", "In our tests on oxides, the gap in r²SCAN with a U missed measured ones by 0.5 eV on average, and was about as often too wide as too narrow."], "caution": "Some of these results are doubtful; see the notes after them.", "values": {"magnetic_order_without_4f_moments": "antiferromagnetic", "kind_of_order_is_decided_in_this_method": true, "net_moment_without_4f_moments_μB_per_formula_unit": 0.0, "site_moments_without_4f_moments_μB": {"Fe": [4.04, -4.04], "O3": [0.07, -0.07]}, "list_of_orders": [{"order": "the ground state's order (spins opposed in all of the Fe–Fe pairs at 3.19 Å and all at 4.40 Å)", "energy_meV_per_magnetic_atom": -21}, {"order": "spins opposed in all of the Fe–Fe pairs at 3.19 Å and 1/3 at 4.40 Å", "energy_meV_per_magnetic_atom": -18.0}, {"order": "spins opposed in 2/3 of the Fe–Fe pairs at 3.19 Å and none at 4.40 Å", "energy_meV_per_magnetic_atom": -16.8}, {"order": "spins opposed in 1/3 of the Fe–Fe pairs at 3.19 Å and 1/3 at 4.40 Å", "energy_meV_per_magnetic_atom": -16.0}, {"order": "parallel spins", "energy_meV_per_magnetic_atom": 0}]}, "structure": {"cell": {"a": 9.59, "c": 7.614}, "sites": [["Sm", "3a", 0, 0, 0], ["Fe", "9d", 0.4509, 0, 0], ["B", "3b", 0, 0, 0.5], ["B", "9e", 0.5517, 0, 0.5], ["O", "9e", 0.1437, 0, 0.5], ["O", "9e", 0.4083, 0, 0.5], ["O", "18f", 0.0241, 0.8119, 0.1835]], "relaxed_in": "r²SCAN+U (U = 2.5 eV on Fe)", "starting_structure": "a measured one from the Crystallography Open Database"}, "ground_state": {"method": "r²SCAN+U", "program": "our DFT code", "energy_above_hull_meV_per_atom": 16}, "notes_on_the_results": {"notes": ["By their coarse meshes of k-points, the list's energies can be several meV off.", "Learned potentials relaxed some other structures of this formula and put them higher, and DFT didn't calculate them, so one may still be lower.", "Spins are opposed in all of the Fe–Fe pairs at 3.20 Å and in all at 4.39 Å. The spins form alternating (001) layers, 2.5 Å apart.", "This is the lowest state found from nine collinear starts. The list's distances and energies, per Fe, are from rougher runs with fewer k-points, on the structure relaxed from parallel spins. With the two compared states relaxed and with the full k-points, this state lies 21 meV per Fe below parallel spins. The list leaves out further states, from −11.7 up."]}}